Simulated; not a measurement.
{"property": "XPS core-level shifts at a defect", "host": "diamond", "formula": "C", "space_group": "Fd-3m", "defect": "S on a site of C next to S on a site of C", "symbol": "S_C–S_C(-2)", "charge": -2, "series": ["Core-level shifts of S in diamond", "Core-level shifts of the host's atoms around a guest on a site of C next to S on a site of C in diamond"], "method": "Every value is calculated by DFT, and not measured, in the plane-wave PAW program VASP 6.6.1. The cell has 216 sites, on a lattice from r²SCAN in our DFT code, with one mean-value k-point, a cutoff of 410 eV and the PAW files C and S_GW. The start is the lowest state of this charge in an earlier search of many sites, shapes and spins, in r²SCAN and HSE06. Its relaxation is in the meta-GGA r²SCAN, as a closed shell. That state's bonds, charges and core levels are used to choose at most three atoms, within 5.5 Å of the defect. On that structure, r²SCAN, the screened hybrid HSE06 and the GGA PBEsol give each one's binding energy as the difference of two total energies (ΔSCF), without and with a whole core hole. Its electron leaves the cell, the valence electrons relax, and the atoms and the other core electrons are held. The hole has no spin, and there is no spin–orbit coupling. Such an energy holds a constant of the PAW file, so only its shift is given, from a reference in the same supercell. Our own code aligns each cell with the perfect one by its far atoms' core levels, and takes out the potential of a charged defect's images, as Kumagai and Oba's point charges (Phys. Rev. B 89, 195205) in the crystal's calculated static permittivity. The warm-ups start from neutral atoms' density, which in a charged cell draws a harmless warning from VASP's mixer (BRMIX).", "definitions": "A positive shift is to a higher binding energy. It's that between two peaks of one sample, with one Fermi level, in the limit of few defects. A defect that moves the Fermi level also moves all the peaks together, which isn't counted. A charged defect's own potential is counted, with no screening by free carriers or by a nearby defect of the other sign. The initial-state part is from the Kohn–Sham core level in the ground state, and the screening part is the rest, which is negative where the electrons screen the hole better than at the reference. The final state is the one that an SCF with a closed shell reached, and there are no satellites, widths or intensities. Few atoms lie beside a dilute defect, so a shift doesn't show that its peak could be seen. A small v is a vacancy.", "lab_check": "This method missed its lab check, whose mark was a mean miss of 25%. On 36 shifts of a host's atom with one or two known bonds changed, r²SCAN's mean miss was 0.63 eV, or 56% of the measured shifts' mean size (59% in HSE06 and 52% in PBEsol). Of the 34 that were measured at 0.3 eV or more, it gave 33 the right sign and 1 almost no shift, but it gave the smaller shift of Si–H in silicon the wrong sign. All are lines of O, C, Si, Ge or As, so no metal's line was checked, and none was measured at a lone defect in a bulk crystal. They are of the same bond at a surface, at an interface or in a film, where its strain, screening and charge differ. Our shift was too large in 13 of the 14 where our defect was charged (mostly O–H), and too small in 15 of the 22 where it was neutral. On 6 shifts between two forms of a guest, mostly in heavily doped or implanted samples, r²SCAN's mean miss was 2.55 eV (89%), with every sign right. Most of that miss is from two shifts in SiO₂ between forms of opposite charge, which it made about 2.5 times too large.", "known_error": "In our tests in r²SCAN, a cell about twice as large moved 35 shifts at 16 charged defects by a mean 0.02 eV (1.5% of their mean size) and at most 0.08, and 12 shifts at 6 neutral ones by a mean 0.04 eV (6%) and at most 0.15, at a deep defect in silicon. A cutoff of 600 eV with harder PAW files for the light elements moved 20 shifts by a mean 0.01 eV (0.7%). Like atoms' core levels in the perfect cells differ by up to 0.04 eV, and mostly by under 0.01, so a shift of under 0.1 eV means little. Searching 61 defects again, with three times the random moves, found a lower state at 7 of their 183 stable charges (4%).", "notes": ["With one k-point, atoms that should be alike beside a deep defect in silicon can differ in their places and shifts, and the most shifted of them is the one given. This host has shown the same error.", "In our tests on a few gas molecules, the frozen core of this PAW file for S made S 2p shifts about 6% larger than all-electron ΔSCF's in PySCF."], "lines": [{"line": "S 2p", "atom": "S1", "which": "the defect's own S", "neighbours_in_r²SCAN": "5 C at 1.79 to 1.94 Å and 1 S at 2.34 Å", "against": "the line of S_C(+2) in the same crystal", "shift_eV": {"r²SCAN": -6.81, "HSE06": -6.93, "PBEsol": -6.66}, "agreement_between_methods": "The three methods agree on the sign. They span 0.27 eV, or 4% of their mean size.", "parts_in_r²SCAN_eV": {"initial_state": -6.46, "screening": -0.35}, "alignment_and_images_included_in_r²SCAN_eV": -2.39, "reference_sites_in_r²SCAN": [{"neighbours": "4 C at 1.70 Å"}]}, {"line": "S 2p", "atom": "S2", "which": "the defect's own S", "neighbours_in_r²SCAN": "7 C at 1.67 to 2.11 Å and 1 S at 2.34 Å", "against": "the line of S_C(+2) in the same crystal", "shift_eV": {"r²SCAN": -7.79, "HSE06": -7.93, "PBEsol": -7.66}, "agreement_between_methods": "The three methods agree on the sign. They span 0.27 eV, or 3% of their mean size.", "parts_in_r²SCAN_eV": {"initial_state": -7.31, "screening": -0.48}, "alignment_and_images_included_in_r²SCAN_eV": -2.4, "reference_sites_in_r²SCAN": [{"neighbours": "4 C at 1.70 Å"}]}, {"line": "C 1s", "atom": "C4", "which": "the C whose bonds the defect changes most, or one of several such, which is on or near a site of its own, 1.5 Å from the nearest part of the defect", "neighbours_in_r²SCAN": "2 C at 1.44 to 1.47 Å and 2 S at 1.67 to 1.94 Å", "against": "the line of C in the perfect crystal", "shift_eV": {"r²SCAN": -4.45, "HSE06": -4.57, "PBEsol": -4.32}, "agreement_between_methods": "The three methods agree on the sign. They span 0.25 eV, or 6% of their mean size.", "parts_in_r²SCAN_eV": {"initial_state": -3.94, "screening": -0.51}, "alignment_and_images_included_in_r²SCAN_eV": -1.02, "reference_sites_in_r²SCAN": [{"neighbours": "4 C at 1.54 Å"}]}], "structure_in_r²SCAN": {"shape": "One S lies on a 4-fold site of C, with 5 C at 1.79 to 1.94 Å and 1 S at 2.34 Å. One S lies between the sites, with 7 C at 1.67 to 2.11 Å and 1 S at 2.34 Å. A 4-fold site of C is empty, 1.28 Å from the S and 1.15 Å from the S. Those two atoms are 2.34 Å apart. Of the host's other atoms, these have drawn apart: C–C from 1.54 to 2.38 Å, C–C from 1.54 to 2.38 Å and C–C from 1.54 to 2.17 Å.", "largest_force_eV_per_Å": 0.02, "triplet_above_the_closed_shell_at_this_structure_and_k_point_eV": 1.47, "nearest_and_most_shifted_atoms": {"columns": "atom, x, y and z (Å from the defect's middle), and initial-state shift (eV; C 1s and S 2p) from its own site in the perfect crystal, or for one of the defect's own atoms from its reference", "rows": ["S1 0.604 -0.837 0.605 -6.46", "S2 -0.467 0.945 -0.470 -7.31", "C3 -0.755 0.452 1.103 -3.90", "C4 1.103 0.453 -0.752 -3.94", "C5 -1.089 -0.978 -1.087 -2.04", "C6 1.740 -1.981 -0.174 -1.80", "C7 -0.174 -1.981 1.743 -1.83", "C8 -0.361 1.831 -2.028 -2.62", "C9 -2.027 1.828 -0.361 -2.59", "C10 1.741 -0.034 1.742 -1.56", "C11 0.455 2.258 0.456 -2.14", "C12 -1.211 2.771 -1.210 -2.08", "C13 1.734 1.620 -0.114 -2.07", "C14 -0.115 1.619 1.734 -2.06", "C15 -1.987 -0.118 -1.985 -1.58", "C16 -1.107 0.820 -2.871 -1.38", "C17 1.708 3.507 1.707 -4.02"]}, "references": {"S_C(+2)": "One S lies on a 4-fold site of C, with 4 C at 1.70 Å."}, "primitive_cell_Å": ["0.0000 1.7799 -1.7799", "-1.7799 -1.7799 0.0000", "0.0000 1.7799 1.7799"], "supercell_matrix": [[-3, 0, 3], [-3, 0, -3], [-3, -6, -3]], "nearest_image_Å": 10.7}, "run_times": ["r²SCAN relaxation in VASP, with core levels and a triplet's single point, 2 runs (216 atoms): 302 to 336 s each on 16 vCPUs (Intel Xeon).", "r²SCAN relaxation of the perfect cell in VASP, with core levels and Bader charges (216 atoms): 156 s on 16 vCPUs (AMD EPYC).", "r²SCAN single point in VASP, and its Bader charges in critic2 (216 atoms): 141 s on 16 vCPUs (AMD EPYC).", "r²SCAN single points without a core hole and with each, in VASP, from a semilocal warm-up, 3 runs (216 atoms): 184 to 418 s each on 16 vCPUs (AMD EPYC).", "HSE06 single point without a core hole, in VASP, from a semilocal warm-up, 3 runs (216 atoms): 378 to 385 s each on 16 vCPUs (AMD EPYC, Intel Xeon).", "HSE06 single point with a core hole, in VASP, from a semilocal warm-up, 5 runs (216 atoms): 237 to 470 s each on 16 vCPUs (AMD EPYC, Intel Xeon).", "PBEsol single points without a core hole and with each, in VASP, from a semilocal warm-up, 3 runs (216 atoms): 126 to 190 s each on 16 vCPUs (AMD EPYC, Intel Xeon).", "PBEsol single point without a core hole, in VASP, from a semilocal warm-up (216 atoms): 80 s on 16 vCPUs (AMD EPYC)."]}